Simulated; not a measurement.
{"formula": "Na2CeBr6", "space_group": "P-31c", "property": "relaxed structure and formation energy", "method": {"name": "r²SCAN+rVV10", "program": "dft", "known_error": "On layered crystals in our tests, it missed measured formation enthalpies by 0.08 eV per atom and volumes by 1.9% on average. Its competing phases and elements may have used any of our builds. Put on one zero, their energies agreed within 0.13 meV per atom in nine of ten, but about one magnetic run in fifty ended in another state."}, "notes": ["A learned potential took the relaxation's first steps, and DFT finished it. No distortion of lower symmetry was looked for, except any that an order of spins or orbitals brings, so the crystal may be unstable against one.", "The hull is built from a list of measured and predicted phases of these elements, in the same method. Most of those were relaxed by a learned potential and then loosely by DFT, which in a few left the potential's cell as it was.", "A label such as Na1 counts that element's sites, in the structure's order.", "The formation energy is relative to bcc Na, fcc Ce and solid Br₂.", "r²SCAN leaves the 4f electron of trivalent Ce at the Fermi level, which can make an insulator a metal. A partly filled 4f shell has several states in r²SCAN, and a calculation can end in one that is up to 0.1 eV per atom above the lowest.", "The gap of a halide in r²SCAN+rVV10 is typically 25 to 35% too narrow, by our tests."], "caution": "Some of these results are doubtful; see the notes after them.", "values": {"formation_energy_eV_per_atom": -1.774, "energy_above_hull_meV_per_atom": 1, "cohesive_energy_eV_per_atom": 3.5, "band_gap_eV": 1.5, "gap_is_direct": true, "least_direct_gap_eV": 1.5, "density_g_per_cm3": 3.87, "volume_Å3_per_atom": 31.7, "magnetic_order": "none", "dimensions_of_bonding": 2, "is_polar": false, "nearest_neighbours_Å": {"Ce–Br": 2.79, "Na–Br": 2.94}, "neighbours": {"Na1": "6 Br at 2.94 Å [NaBr₆ octahedron, angles 83 to 94°]", "Na2": "6 Br at 2.95 Å [NaBr₆ octahedron, angles 83 to 94°]", "Ce": "6 Br at 2.79 Å [CeBr₆ octahedron]", "Br": "1 Ce at 2.79 Å and 2 Na at 2.94 and 2.95 Å"}, "lowest_mixture_of_other_formulas": [{"formula": "CeBr4", "space_group": "I4_1/a", "share_of_atoms": 0.556, "formation_energy_eV_per_atom": -1.754, "structure_is_by_analogy": true}, {"formula": "NaBr", "space_group": "Fm-3m", "share_of_atoms": 0.444, "formation_energy_eV_per_atom": -1.8, "structure_is_from": "the Materials Project"}], "energy_above_that_mixture_meV_per_atom": 1}, "structure": {"cell": {"a": 7.256, "c": 12.515}, "sites": [["Na", "2a", 0, 0, 0.25], ["Na", "2c", "1/3", "2/3", 0.25], ["Ce", "2d", "2/3", "1/3", 0.25], ["Br", "12i", 0.0171, 0.3492, 0.6235]], "relaxed_in": "r²SCAN+rVV10", "before_relaxation": {"source": "a guess, made by putting other elements into another crystal's structure, and relaxing or resizing it with learned potentials", "space_group": "P-31c", "cell": {"a": 7.479, "c": 13.836}, "sites": [["Na", "2a", 0, 0, 0.25], ["Na", "2c", "1/3", "2/3", 0.25], ["Ce", "2d", "2/3", "1/3", 0.25], ["Br", "12i", 0.0185, 0.3557, 0.638]]}}, "notes_on_the_results": {"notes": ["Through its 6 Br, each Na shares edges with 3 Na and 3 Ce. Through its 6 Br, Ce shares edges with 6 Na.", "The strongest bonds, judged by their lengths, form layers, and the shortest contact between those is Br–Br at 3.87 Å.", "Another structure of this formula, one from Alexandria in space group Pnnm, lies 3 meV per atom above the crystal, which counts as a tie, and its volume is about 2% larger.", "No moments survive from a start with parallel spins.", "The band gap is direct, at Γ. The conduction bands are as low at M, to within 0.01 eV.", "Its Ce comes out tetravalent, with no moment, which is doubtful in a compound without N, O, F or Cl: in our tests Ce was trivalent in all 30 such compounds that had a gap and a measured structure, though most of their formulas ask for that. So the real crystal, if it exists, may have moments on Ce, and then a narrower gap or none, whatever the method's usual error."]}, "run_times": {"relaxation_and_ground_state": ["The learned potential PET-MAD, first guess at the structure, which DFT may not use (18 atoms): 9 s on 4 vCPUs (AMD EPYC).", "r²SCAN+rVV10 single point (18 atoms, 32 k-points, spin-polarised): 14 s on 16 vCPUs (Intel Xeon).", "r²SCAN+rVV10 relaxation, 3 runs (18 atoms): from 5 s (75 k-points, 2 steps) to 13 s (32 k-points, 7 steps) on 16 vCPUs (Intel Xeon), summing to 25 s.", "r²SCAN+rVV10 single point with band energies, 2 runs (18 atoms, 32 k-points): 9 s (bands at 10 k-points) and 11 s (bands at 25 k-points) on 16 vCPUs (Intel Xeon).", "Together these used 16 vCPU-minutes."]}}